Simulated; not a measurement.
{"formula": "Nb3WMo8", "space_group": "Immm", "property": "plasma frequency and Fermi velocity", "method": {"name": "r²SCAN", "program": "The DFT code and BoltzTraP2 26.3.1", "known_error": "In our tests on 28 metals, its plasma frequencies missed the measured ones by 13% in the median and were mostly too high, most of all in the magnets Fe and FeSn, at 1.7 and 2.6 times the measured."}, "notes": ["BoltzTraP2 interpolated the bands from 9708 irreducible k-points. The sums over the Fermi surface are at 300 K, without spin–orbit coupling. The plasma frequency is Drude's, unscreened. All electrons are taken to have one mean free path λ, which isn't calculated. Correlations that make electrons heavier are left out."], "structure": {"cell": {"a": 4.501, "b": 9.017, "c": 9.57}, "sites": [["Nb", "2a", 0, 0, 0], ["Nb", "4h", 0, 0.2491, 0.5], ["W", "2d", 0.5, 0, 0.5], ["Mo", "4i", 0, 0, 0.332], ["Mo", "4j", 0.5, 0, 0.1708], ["Mo", "8l", 0, 0.252, 0.1694]], "relaxed_in": "r²SCAN", "starting_structure": "a calculated one from the Alexandria database"}, "values": {"plasma_frequency_eV": 6.76, "rms_fermi_velocity_1e5_m_per_s": 7.61, "resistivity_times_mean_free_path_1e-16_ohm_m2": 8.8, "lowest_plasma_frequency_eV": 6.57, "highest_plasma_frequency_eV": 6.9, "resistivity_times_mean_free_path_along_best_axis_1e-16_ohm_m2": 8.49, "resistivity_times_mean_free_path_along_worst_axis_1e-16_ohm_m2": 9.01}, "ground_state": {"method": "r²SCAN", "program": "dft", "energy_above_hull_meV_per_atom": 0, "magnetic_order": "none"}, "notes_on_the_results": {"notes": ["The plasma frequency is 6.90 eV along a, 6.81 along b and 6.57 along c, with a root mean square of 6.76. On their own k-mesh, these sums have 0.49 states per eV and atom at the Fermi level.", "The resistivity times λ is 8.49 × 10⁻¹⁶ Ω m² along a, 8.93 along c and 9.01 along b, with a harmonic mean of 8.80."]}, "run_times": {"this_property": ["r²SCAN single point with band energies, 23 runs (12 atoms, 288 k-points): from 9 s (bands at 72 k-points) to 58 s (bands at 968 k-points) on 16 vCPUs (AMD EPYC), summing to 14 min.", "BoltzTraP2, band interpolation and Boltzmann transport, 4 runs (12 atoms): from 6 s (8 bands, 72 irreducible k-points) to 22 s (9 bands, 1,319 irreducible k-points) on 4 vCPUs (AMD EPYC), summing to 51 s.", "BoltzTraP2, band interpolation and Boltzmann transport, 2 runs (12 atoms, 9 bands): 55 s (3,872 irreducible k-points) and 6.9 min (9,708 irreducible k-points) on 32 vCPUs (AMD EPYC).", "Together these used 7.9 vCPU-hours."]}}